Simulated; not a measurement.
{"formula": "Ag5Au3", "space_group": "I-4m2", "property": "plasma frequency and Fermi velocity", "method": {"name": "r²SCAN", "program": "The DFT code and BoltzTraP2 26.3.1", "known_error": "In our tests on 28 metals, its plasma frequencies missed the measured ones by 13% in the median and were mostly too high, most of all in the magnets Fe and FeSn, at 1.7 and 2.6 times the measured."}, "notes": ["BoltzTraP2 interpolated the bands from 351 irreducible k-points. The sums over the Fermi surface are at 300 K, without spin–orbit coupling. The plasma frequency is Drude's, unscreened. All electrons are taken to have one mean free path λ, which isn't calculated. Correlations that make electrons heavier are left out."], "structure": {"cell": {"a": 4.103, "c": 16.51}, "sites": [["Ag", "2a", 0, 0, 0], ["Ag", "4e", 0, 0, 0.2503], ["Ag", "4f", 0, 0.5, 0.125], ["Au", "2b", 0, 0, 0.5], ["Au", "4f", 0, 0.5, 0.6258]], "relaxed_in": "r²SCAN", "starting_structure": "a calculated one from the Alexandria database"}, "values": {"plasma_frequency_eV": 7.95, "rms_fermi_velocity_1e5_m_per_s": 13.0, "resistivity_times_mean_free_path_1e-16_ohm_m2": 10.6, "lowest_plasma_frequency_eV": 7.73, "highest_plasma_frequency_eV": 8.38, "resistivity_times_mean_free_path_along_best_axis_1e-16_ohm_m2": 9.48, "resistivity_times_mean_free_path_along_worst_axis_1e-16_ohm_m2": 11.2}, "ground_state": {"method": "r²SCAN", "program": "dft", "energy_above_hull_meV_per_atom": 2, "magnetic_order": "none"}, "notes_on_the_results": {"notes": ["The plasma frequency is 7.73 eV in the ab plane and 8.38 along c, with a root mean square of 7.95. On their own k-mesh, these sums have 0.25 states per eV and atom at the Fermi level.", "The resistivity times λ is 11.2 × 10⁻¹⁶ Ω m² in the ab plane and 9.48 along c, with a harmonic mean of 10.6."]}, "run_times": {"this_property": ["r²SCAN single point with band energies, 2 runs (8 atoms, 400 k-points): 25 s (bands at 60 k-points) and 39 s (bands at 157 k-points) on 4 vCPUs (AMD EPYC).", "r²SCAN single point with band energies, 3 runs (8 atoms, 400 k-points): from 20 s to 29 s (both of those: bands at 320 k-points) on 16 vCPUs (AMD EPYC), summing to 69 s.", "BoltzTraP2, band interpolation and Boltzmann transport, 3 runs (8 atoms, 6 bands): from 12 s (157 irreducible k-points) to 14 s (60 irreducible k-points) on 4 vCPUs (AMD EPYC), summing to 38 s.", "Together these used 25 vCPU-minutes."]}}